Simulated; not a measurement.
{"formula": "Sc7PBr12", "space_group": "R-3", "property": "relaxed structure and formation energy", "method": {"name": "r²SCAN+rVV10", "program": "dft", "known_error": "On compounds with a large volume per atom in our tests, it missed measured formation enthalpies by 0.06 eV per atom and volumes by 1.7% on average. Its competing phases and elements may have used any of our builds. Put on one zero, their energies agreed within 0.13 meV per atom in nine of ten, but about one magnetic run in fifty ended in another state."}, "notes": ["A learned potential took the relaxation's first steps, and DFT finished it. No distortion of lower symmetry was looked for, except any that an order of spins or orbitals brings, so the crystal may be unstable against one.", "The hull is built from a list of measured and predicted phases of these elements, in the same method. Most of those were relaxed by a learned potential and then loosely by DFT, which in a few left the potential's cell as it was.", "In our tests the cohesive energies of 22 transition metals missed by 0.4 eV per atom on average, and a compound carries its elements' errors in proportion.", "A label such as Sc1 counts that element's sites, in the structure's order.", "Our list of phases has no other structure of this formula, so none was compared."], "caution": "Some of these results are doubtful; see the notes after them.", "values": {"formation_energy_eV_per_atom": -1.833, "energy_above_hull_meV_per_atom": 0, "cohesive_energy_eV_per_atom": 4.37, "band_gap_eV": 0.09, "gap_is_direct": true, "least_direct_gap_eV": 0.09, "density_g_per_cm3": 4.24, "volume_Å3_per_atom": 25.52, "magnetic_order": "none", "dimensions_of_bonding": 3, "is_polar": false, "nearest_neighbours_Å": {"Sc–P": 2.45, "Sc–Br": 2.69}, "neighbours": {"Sc1": "6 Br at 2.69 Å [ScBr₆ octahedron]", "Sc2": "1 P at 2.45 Å, 5 Br at 2.70 to 2.90 Å and 4 Sc (2 at 3.42 and 2 at 3.50 Å) [ScPBr₅ octahedron, angles 83 to 97°]", "P": "6 Sc at 2.45 Å", "Br1": "3 Sc (1 at 2.70, 1 at 2.74 and 1 at 2.90 Å)", "Br2": "3 Sc (1 at 2.69, 1 at 2.75 and 1 at 2.76 Å)"}, "lowest_mixture_of_other_formulas": [{"formula": "Sc4PBr6", "space_group": "Pbam", "share_of_atoms": 0.55, "formation_energy_eV_per_atom": -1.846, "structure_is_by_analogy": true}, {"formula": "ScBr2", "space_group": "R3m", "share_of_atoms": 0.45, "formation_energy_eV_per_atom": -1.782, "structure_is_from": "Alexandria"}], "energy_above_that_mixture_meV_per_atom": -16}, "structure": {"cell": {"a": 13.797, "c": 9.287}, "sites": [["Sc", "3a", 0, 0, 0], ["Sc", "18f", 0.0463, 0.164, 0.3516], ["P", "3b", 0, 0, 0.5], ["Br", "18f", 0.022, 0.5871, 0.1633], ["Br", "18f", 0.0514, 0.1803, 0.837]], "relaxed_in": "r²SCAN+rVV10", "before_relaxation": {"source": "a guess, made by putting other elements into another crystal's structure, and relaxing or resizing it with learned potentials", "space_group": "R-3", "cell": {"a": 13.928, "c": 9.36}, "sites": [["Sc", "3a", 0, 0, 0], ["Sc", "18f", 0.0456, 0.1637, 0.3504], ["P", "3b", 0, 0, 0.5], ["Br", "18f", 0.0229, 0.5843, 0.1641], ["Br", "18f", 0.0505, 0.1779, 0.8359]]}}, "notes_on_the_results": {"notes": ["With a gap as narrow as this crystal's, r²SCAN+rVV10 can put the wrong valley lowest, as it does in Ge.", "Through its 6 Br, Sc1 shares edges with 6 Sc. Through its 1 P and 5 Br, Sc2 shares edges with 6 Sc, and corners with 3 Sc (Sc–P/Br–Sc 174 to 180°).", "The formation energy is relative to hcp Sc (ferromagnetic in r²SCAN+rVV10, unlike the real metal; the moments lower that metal by about 40 meV per Sc atom), black P (measured enthalpies usually start from red P or else from white P, which lies higher) and solid Br₂.", "The relaxed crystal is itself among the listed phases, one built by analogy with a form of Sc₇PI₁₂.", "No lower state came from starting with parallel or opposed spins. The first, coarse run had moments, which died in the relaxation.", "The band gap is direct, at the zone-boundary point k = (0.5, 0, 0.5). Here k is in the reciprocal axes of the conventional cell.", "In r²SCAN+rVV10, a gap as narrow as this crystal's is often half the real one, or less."]}, "run_times": {"relaxation_and_ground_state": ["The learned potential PET-MAD, first guess at the structure, which DFT may not use (20 atoms): 12 s on 4 vCPUs (AMD EPYC).", "r²SCAN+rVV10 single point, 9 runs: from 6 s (20 atoms, 54 k-points, light settings) to 78 s (40 atoms, 32 k-points, spin-polarised, light settings) on 16 vCPUs (Intel Xeon), summing to 3.2 min.", "r²SCAN+rVV10 relaxation, 3 runs (20 atoms, spin-polarised): from 47 s (54 k-points, 5 steps) to 2.1 min (100 k-points, 6 steps) on 16 vCPUs (Intel Xeon), summing to 4.3 min.", "r²SCAN+rVV10 single point with band energies, 3 runs (20 atoms, 5×5×5 k-mesh): from 15 s (bands at 30 k-points) to 32 s (bands at 97 k-points) on 16 vCPUs (Intel Xeon), summing to 66 s.", "Together these used 2.3 vCPU-hours."]}}